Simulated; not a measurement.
{"formula": "HfRuP", "space_group": "Pnma", "property": "relaxed structure and formation energy", "method": {"name": "r²SCAN", "program": "dft", "known_error": "On compounds other than oxides and halides in our tests, it missed measured formation enthalpies by 0.06 eV per atom and volumes by 1.6% on average. Its competing phases and elements may have used any of our builds. Put on one zero, their energies agreed within 0.13 meV per atom in nine of ten, but about one magnetic run in fifty ended in another state."}, "notes": ["A learned potential took the relaxation's first steps, and DFT finished it. No distortion of lower symmetry was looked for, except any that an order of spins or orbitals brings, so the crystal may be unstable against one.", "The values with spin–orbit coupling rest on a further run, with no atom moved. All the others leave it out.", "The hull is built from a list of measured and predicted phases of these elements, in the same method. Most of those were relaxed by a learned potential and then loosely by DFT, which in a few left the potential's cell as it was.", "In our tests the cohesive energies of 22 transition metals missed by 0.4 eV per atom on average, and a compound carries its elements' errors in proportion.", "The states at the Fermi level are averaged over about 0.1 eV.", "The formation energy is relative to hcp Hf, hcp Ru and black P (measured enthalpies usually start from red P or else from white P, which lies higher)."], "caution": "Some of these results are doubtful; see the notes after them.", "structure": {"cell": {"a": 6.37, "b": 3.852, "c": 7.297}, "sites": [["Hf", "4c", 0.0238, 0.25, 0.1804], ["Ru", "4c", 0.1539, 0.25, 0.5602], ["P", "4c", 0.2734, 0.25, 0.8769]], "relaxed_in": "r²SCAN", "before_relaxation": {"source": "a calculated one from the Alexandria database", "space_group": "Pnma", "cell": {"a": 6.39, "b": 3.873, "c": 7.338}, "sites": [["Hf", "4c", 0.0241, 0.25, 0.1799], ["Ru", "4c", 0.1548, 0.25, 0.5598], ["P", "4c", 0.2728, 0.25, 0.8765]]}}, "values": {"formation_energy_eV_per_atom": -1.158, "energy_above_hull_meV_per_atom": 0, "cohesive_energy_eV_per_atom": 6.51, "band_gap_eV": 0.0, "states_at_fermi_level_per_eV_per_atom": 0.59, "unenhanced_sommerfeld_coefficient_mJ_per_K2_per_mol_of_atoms": 1.4, "density_g_per_cm3": 11.52, "volume_Å3_per_atom": 14.92, "magnetic_order": "none", "formation_energy_with_spin_orbit_eV_per_atom": -1.158, "band_gap_with_spin_orbit_eV": 0.0, "states_at_fermi_level_with_spin_orbit_per_eV_per_atom": 0.59, "dimensions_of_bonding": 3, "is_polar": false, "nearest_neighbours_Å": {"Ru–P": 2.39, "Hf–P": 2.73}, "neighbours": {"Hf": "5 P at 2.73 Å, 6 Ru at 2.89 to 2.95 Å and 4 Hf (2 at 3.28 and 2 at 3.34 Å) [1 more P at 3.60 Å]", "Ru": "4 P (2 at 2.39, 1 at 2.43 and 1 at 2.47 Å), 2 Ru at 2.88 Å and 6 Hf at 2.89 to 2.95 Å [RuP₄ tetrahedron, angles 98 to 118°]", "P": "4 Ru (2 at 2.39, 1 at 2.43 and 1 at 2.47 Å) and 5 Hf at 2.73 Å"}, "lowest_mixture_of_other_formulas": [{"formula": "Hf2Ru12P7", "space_group": "P-6", "share_of_atoms": 0.412, "formation_energy_eV_per_atom": -0.758, "structure_is_from": "Alexandria"}, {"formula": "HfP", "space_group": "P6_3/mmc", "share_of_atoms": 0.392, "formation_energy_eV_per_atom": -1.437, "structure_is_from": "the Materials Project"}, {"formula": "HfRu", "space_group": "Pm-3m", "share_of_atoms": 0.196, "formation_energy_eV_per_atom": -0.864, "structure_is_from": "the Materials Project"}], "energy_above_that_mixture_meV_per_atom": -113}, "measured": ["Measured on HfRuP (hexagonal Fe2P type, P-62m): band gap 0 eV (a metal, no gap)."], "notes_on_the_results": {"notes": ["Through its 5 P, Hf shares edges with 6 Hf and 6 Ru, and corners with 8 Hf (Hf–P–Hf 135 to 138°) and 8 Ru. Through its 4 P, Ru shares edges with 6 Hf and 2 Ru, and corners with 8 Hf and 8 Ru (Ru–P–Ru 107 to 126°).", "Another structure of this formula, one from the Materials Project in space group P-62m, lies 14 meV per atom above the crystal.", "Not all of this formula's structures in our list were calculated, and another may lie nearer to the crystal in energy than the one that is 14 meV per atom higher.", "The relaxed crystal is itself among the listed phases, one built by analogy with a form of ZrRuP.", "No lower state came from starting with parallel or opposed spins."]}, "run_times": {"relaxation_and_ground_state": ["The learned potential PET-MAD, first guess at the structure, which DFT may not use (12 atoms): 12 s on 4 vCPUs (Intel Xeon).", "r²SCAN single point, 9 runs (12 atoms): from 22 s (54 k-points, spin-polarised) to 84 s (200 k-points, spin-polarised, light settings) on 4 vCPUs (Intel Xeon), summing to 6.9 min.", "r²SCAN single point, 3 runs (spin-polarised, light settings): from 7 s (12 atoms, 200 k-points) to 28 s (24 atoms, 96 k-points) on 16 vCPUs (AMD EPYC), summing to 57 s.", "r²SCAN relaxation (12 atoms, 224 k-points, 5 steps): 14 s on 16 vCPUs (AMD EPYC).", "r²SCAN single point with band energies (12 atoms, 240 k-points, bands at 238 k-points): 16 s on 16 vCPUs (AMD EPYC).", "r²SCAN single point with density of states (12 atoms, 108 k-points, 864-point k-mesh for the density of states): 23 s on 16 vCPUs (Intel Xeon).", "r²SCAN+SOC single point with density of states (12 atoms, 108 k-points, 864-point k-mesh for the density of states): 33 s on 16 vCPUs (AMD EPYC).", "Together these used 67 vCPU-minutes."]}}